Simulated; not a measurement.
{"formula": "Fe2NiRh9", "space_group": "P4/mmm", "property": "electric field gradients and quadrupole couplings", "method": {"name": "r²SCAN", "program": "our DFT code", "known_error": "In our tests on 74 crystals, none a known magnet or with a U, 83 quadrupole couplings lay typically 10% from the measured ones, but small ones can be far off, and in four salts with nearly degenerate d orbitals Fe's Mössbauer splittings were mostly 1.6 to 3 times too large."}, "notes": ["The gradients are for atoms at rest. Vzz is the tensor's principal value of largest size. A coupling is the size of eQVzz/h, for the isotope's tabulated quadrupole moment Q (Stone, IAEA, INDC(NDS)-0833, 2021). A site's number counts its element's sites in the structure's order.", "The gradient at Ni is less sure than the known error says. In our repeats of gradients over 0.3 × 10²¹ V/m² that passed our other checks, our DFT code's and VASP's sizes differed by over a quarter at 17 of 48 sites of Ni and 12 of 44 of Ir, against 4% of all others.", "The gradients are those of the magnetic state, whose order, uneven filling of the orbitals or slight distortion can give a site a gradient or an asymmetry that the structure's symmetry forbids. Where it makes a site's atoms differ, the largest is given. An NQR line leaves out the hyperfine field of that order, which would split it.", "The remaining notes are on the crystal's structure and ground state.", "r²SCAN puts the magnetic metals Cr, Fe and Co too low in energy beside many of their compounds, so one that has been made can seem unstable, most of all where that element is among its competing phases.", "r²SCAN can give a metal moments that are too large, or that the real one lacks, and can choose the wrong order."], "caution": "Some of these results are doubtful; see the notes after them.", "structure": {"cell": {"a": 3.767, "c": 11.298}, "sites": [["Fe", "2g", 0, 0, 0.3333], ["Ni", "1a", 0, 0, 0], ["Rh", "1c", 0.5, 0.5, 0], ["Rh", "2e", 0, 0.5, 0.5], ["Rh", "2h", 0.5, 0.5, 0.3329], ["Rh", "4i", 0, 0.5, 0.1646]], "relaxed_in": "r²SCAN", "starting_structure": "a calculated one from the Alexandria database"}, "values": {"sites": {"Fe": {"Vzz_1e21_V_per_m2": -0.62, "asymmetry": 0.0}, "Ni": {"Vzz_1e21_V_per_m2": 0.38, "asymmetry": 0.0, "Vzz_axis": "along c", "isotope": "61Ni", "quadrupole_coupling_size_MHz": 1.48, "highest_NQR_line_MHz": 0.738}, "Rh1": {"Vzz_1e21_V_per_m2": 1.18, "asymmetry": 0.0}, "Rh2": {"Vzz_1e21_V_per_m2": -0.8, "asymmetry": 0.12}, "Rh3": {"Vzz_1e21_V_per_m2": -0.41, "asymmetry": 0.0}, "Rh4": {"Vzz_1e21_V_per_m2": 0.67, "asymmetry": 0.32}}}, "ground_state": {"method": "r²SCAN", "program": "our DFT code", "energy_above_hull_meV_per_atom": 30, "magnetic_order": "antiferromagnetic", "kind_of_order_is_decided_in_this_method": false}, "notes_on_the_results": {"notes": ["At Ni, a coarser mesh of k-points changes the gradient by 8%.", "By Löwdin's projections, Ni's d orbitals hold 8.68 electrons, and dxy + dx²−y² − (dxz + dyz)/2 − dz² is +0.01, with z along the axis of Vzz. These counts move charge from anions to cations, so they compare only between sites with like neighbours, and to about 0.03 electron. A positive imbalance makes Vzz more positive, but uneven p orbitals, which aren't counted, often outweigh it.", "At Fe, Rh1, Rh2, Rh3 and Rh4, a coarser mesh of k-points may change the gradient by up to a quarter, or by 0.04 × 10²¹ V/m² where it is small.", "The remaining notes are on the crystal's structure and ground state.", "The magnetic order is undecided, since the lowest states are too close to rank with confidence."]}, "run_times": {"this_property": ["Our DFT code, r²SCAN single point with electric field gradients, 2 runs (24 atoms, spin-polarised): 31 s (507 k-points) and 78 s (576 k-points) on 16 vCPUs (AMD EPYC).", "Our DFT code, r²SCAN single point (24 atoms, 392 k-points, spin-polarised): 71 s on 16 vCPUs (AMD EPYC).", "Together these used 48 vCPU-minutes."]}}